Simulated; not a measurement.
{"formula": "Y5Si2Bi", "space_group": "I4/mcm", "property": "magnetic ground state among collinear orders", "method": {"name": "r²SCAN", "program": "dft", "known_error": "On metals with no moment on V to Ni or in an f shell in our tests, it told rightly whether a magnet has a net moment or is an antiferromagnet in 4 of 7, gave moments to 7 of 18 that have no magnetic order, and made weak magnets' moments several times too large. Its competing phases and elements may have used any of our builds. Put on one zero, their energies agreed within 0.13 meV per atom in nine of ten, but about one magnetic run in fifty ended in another state."}, "notes": ["The moments are spins alone, and a site's is that within a sphere whose radius is about 0.4 of its atom's shortest bond.", "A label such as Y1 counts that element's sites, in the structure's order.", "The values with spin–orbit coupling rest on a further run, with no atom moved and the spins started along c. All the others leave it out.", "The polarisation is averaged over about 0.1 eV."], "caution": "Some of these results are doubtful; see the notes after them.", "structure": {"cell": {"a": 7.852, "c": 13.687}, "sites": [["Y", "4c", 0, 0, 0], ["Y", "16l", 0.1562, 0.6562, 0.1383], ["Si", "8h", 0.3522, 0.8522, 0], ["Bi", "4a", 0, 0, 0.25]], "relaxed_in": "r²SCAN", "starting_structure": "a calculated one from the Alexandria database"}, "values": {"magnetic_order": "ferromagnetic", "kind_of_order_is_decided_in_this_method": true, "net_moment_μB_per_formula_unit": 1.84, "magnetisation_T": 0.1, "site_moments_μB": {"Y1": 0.24, "Y2": 0.13, "Si": -0.04, "Bi": -0.05}, "spin_polarisation_at_fermi_level_percent": 59, "with_spin_orbit": {"sizes_of_spin_moments_μB": {"Y": {"from": 0.14, "to": 0.24}}, "net_spin_moment_μB_per_formula_unit": 1.93}, "without_it_on_the_same_k_points": {"sizes_of_spin_moments_μB": {"Y": {"from": 0.14, "to": 0.24}}, "net_spin_moment_μB_per_formula_unit": 1.92}, "list_of_orders": [{"order": "parallel spins", "energy_meV_per_magnetic_atom": 0}, {"order": "spins opposed in 1/3 of the Y2–Y2 pairs at 3.47 Å and none of the Y1–Y1 pairs at 6.84 Å", "energy_meV_per_magnetic_atom": 6.2}, {"order": "spins opposed in half of the Y2–Y2 pairs at 3.47 Å and half of the Y1–Y1 pairs at 6.84 Å", "energy_meV_per_magnetic_atom": 10.5}, {"order": "spins opposed in all of the Y2–Y2 pairs at 3.47 Å and none of the Y1–Y1 pairs at 6.84 Å", "energy_meV_per_magnetic_atom": 11.2}]}, "ground_state": {"method": "r²SCAN", "program": "dft", "energy_above_hull_meV_per_atom": 27}, "notes_on_the_results": {"notes": ["By their coarse meshes of k-points, the list's energies can be several meV off.", "DFT often gives a metal weak moments that the real one lacks, so this one's may not be real.", "This is the lowest state found from nine collinear starts. The list's distances and energies, per Y, are from rougher runs with fewer k-points, on the structure relaxed from parallel spins. With the two compared states relaxed and with the full k-points, the best other state of short period (spins opposed in all of the Y2–Y2 pairs at 3.47 Å and none of Y1–Y1 at 6.84 Å) lies 9.7 meV per Y higher. An order that turns over less often, as with two layers up and two down, or unevenly, as with one spin in four, lies closer to parallel spins, at +5.0 meV per Y with the full k-points, but isn't counted as the best other state. The list leaves out further states, from +17.0 up."]}}